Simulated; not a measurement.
{"formula": "TiAuZn2", "space_group": "F-43m", "property": "optical response and colour of a metal", "method": {"name": "r²SCAN", "program": "dft", "known_error": "In our tests on 21 metals, its reflectance near 633 nm missed the measured one by 4 percentage points in the median, but by 19 to 28 in copper, TiN and AuAl₂, and in an earlier test by 38 in VN."}, "notes": ["The spectrum is that of independent particles, without local fields or spin–orbit coupling. The free electrons' damping isn't calculated, but taken as 0.1 eV. The transitions between bands are smeared by 0.1 eV, and their lifetimes, which would smooth peaks and dips, are left out.", "A reflectance is a flat surface's at normal incidence, and the colour is that of its mirror reflection in daylight. They and ε are means over polarisations. The film is free-standing and has that mean ε, and the sunlight is AM1.5G. The sphere is far smaller than the wavelength, and a value for a range is a mean over photon energy. The dip is the lowest clear local minimum from 390 to 750 nm, and its place is only rough.", "r²SCAN puts the filled d bands of Au too high, so any transitions from them begin too low, in a true metal by some tenths of an eV.", "The lowest plasmon is taken as the first energy at which ε₁ rises through zero with an ε₂ under 2, or under 5 if that zero is sharp. The strongest peak of energy loss can lie far higher. Over 8 eV ε₁ often grazes zero, so the plasmon can be many eV wide, and another zero could have counted. Its energy hasn't been tested against measurement."], "structure": {"cell": {"a": 6.261}, "sites": [["Ti", "4a", 0, 0, 0], ["Au", "4c", 0.25, 0.25, 0.25], ["Zn", "4b", 0.5, 0.5, 0.5], ["Zn", "4d", 0.75, 0.75, 0.75]], "relaxed_in": "r²SCAN", "starting_structure": "a calculated one from the Open Quantum Materials Database"}, "values": {"unscreened_plasma_energy_of_free_electrons_eV": 4.32, "lowest_plasmon_eV": 13.46, "interband_onset_eV": null, "reflectance_percent": {"450 nm": 36, "550 nm": 42, "633 nm": 49, "650 nm": 50}, "permittivity_at_633_nm": {"ε1": 1.1, "ε2": 16}, "dip_in_reflectance": {"wavelength_nm": 430, "reflectance_percent": 35}, "interband_ε2": {"0.5 eV": 9.1, "0.75 eV": 14, "1 eV": 28, "1.25 eV": 30, "1.5 eV": 23, "2 eV": 15, "3 eV": 10, "5 eV": 15}, "colour_CIELAB": {"L*": 72, "a*": 3, "b*": 7, "C*": 8}, "sunlight_absorbed_by_an_opaque_piece_percent": 49, "daylight_through_a_10_nm_film_percent": 34, "absorption_of_a_small_sphere_in_water_um2_per_um3": {"400 to 700 nm": 14, "700 to 1350 nm": 5.5}, "mean_interband_ε2_from_800_to_2500_nm": 22}, "ground_state": {"method": "r²SCAN", "program": "dft", "energy_above_hull_meV_per_atom": 46, "magnetic_order": "none"}, "notes_on_the_results": {"notes": ["The mean ε₁ first rises through zero at 0.71 eV, but with an ε₂ of 16 that is too damped to count as a plasmon. The lowest zero that is sharp, or has little loss, is the plasmon at 13.46 eV.", "Up to 8 eV, the mean ε₂ of the transitions between bands has local peaks of 30 at 1.3 eV, 21 at 3.4 eV and 17 at 4.9 eV. It is already over 1 at 0.3 eV, the lowest energy that is looked at, so no onset is given. A clear window, in which it stays under 1 just above the plasmon, is looked for only where the plasmon lies under 5 eV.", "Between 0.5 and 5 eV, a small sphere of it in water absorbs with its most prominent peak at 2.68 eV, where its cross-section for each volume is 18 μm² per μm³ and ε is 4.2 + 11i. By 5 eV that cross-section has risen further, to 36. The sphere's plasmon needs ε₁ near −3.5 and a small ε₂."]}, "run_times": {"this_property": ["r²SCAN single point with independent-particle optics (4 atoms, 1,024 k-points, 53 bands, k·p interpolation between the k-points): 22 s on 4 vCPUs (AMD EPYC)."]}}